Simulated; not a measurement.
{"formula": "Cu3Si", "space_group": "P6_3/mmc", "property": "plasma frequency and Fermi velocity", "method": {"name": "r²SCAN", "program": "The DFT code and BoltzTraP2 26.3.1", "known_error": "In our tests on 28 metals, its plasma frequencies missed the measured ones by 13% in the median and were mostly too high, most of all in the magnets Fe and FeSn, at 1.7 and 2.6 times the measured."}, "notes": ["BoltzTraP2 interpolated the bands from 189 irreducible k-points. The sums over the Fermi surface are at 300 K, without spin–orbit coupling. The plasma frequency is Drude's, unscreened. All electrons are taken to have one mean free path λ, which isn't calculated. Correlations that make electrons heavier are left out."], "caution": "The crystal's structure or ground state is in some doubt; see the notes after the results.", "structure": {"cell": {"a": 5.119, "c": 4.103}, "sites": [["Cu", "6h", 0.8323, 0.6646, 0.25], ["Si", "2c", "1/3", "2/3", 0.25]], "relaxed_in": "r²SCAN", "starting_structure": "a calculated one from the Materials Project"}, "values": {"plasma_frequency_eV": 7.09, "rms_fermi_velocity_1e5_m_per_s": 9.44, "resistivity_times_mean_free_path_1e-16_ohm_m2": 9.48, "lowest_plasma_frequency_eV": 6.83, "highest_plasma_frequency_eV": 7.59, "resistivity_times_mean_free_path_along_best_axis_1e-16_ohm_m2": 8.34, "resistivity_times_mean_free_path_along_worst_axis_1e-16_ohm_m2": 10.2}, "ground_state": {"method": "r²SCAN", "program": "dft", "energy_above_hull_meV_per_atom": 24, "magnetic_order": "none"}, "notes_on_the_results": {"notes": ["The plasma frequency is 6.83 eV in the ab plane and 7.59 along c, with a root mean square of 7.09.", "The resistivity times λ is 10.2 × 10⁻¹⁶ Ω m² in the ab plane and 8.34 along c, with a harmonic mean of 9.48.", "The remaining notes are on the crystal's structure and ground state.", "Another structure of this formula, one built by analogy in space group Pmmn, lies 11 meV per atom below the crystal."]}, "run_times": {"this_property": ["r²SCAN single point with band energies, 2 runs (8 atoms, 640 k-points): 9 s (bands at 72 k-points) and 11 s (bands at 189 k-points) on 4 vCPUs (AMD EPYC).", "r²SCAN single point with band energies (8 atoms, 640 k-points, bands at 320 k-points): 8 s on 16 vCPUs (AMD EPYC).", "BoltzTraP2, band interpolation and Boltzmann transport, 2 runs (8 atoms, 5 bands): 10 s (72 irreducible k-points) and 10 s (189 irreducible k-points) on 4 vCPUs (AMD EPYC).", "Together these used 4.8 vCPU-minutes."]}}